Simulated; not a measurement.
{"guest": "F", "face": "IrSi(011)", "about": "F in place of Si, from the face inwards. That bears on whether it gathers at the face of a growing film of IrSi, or is buried in it. The face was cut from the crystal with a = 5.56, b = 3.29, c = 6.27 Å, with Si outermost.", "method": "Plane-wave PAW DFT in VASP 6.6.1, with its usual datasets at 450 eV. rev-vdW-DF2 made the structures, from the proposals of the learned potential PET-MAD. RPBE, BEEF-vdW and r²SCAN+rVV10 are single points on those, with all lengths scaled to each one's own lattice. The face is an ideal one, in a small cell with no other defect, and energies are electronic unless they say otherwise. The slab is Ir32Si32, 10.3 Å thick with its lowest 20 atoms held, in a cell of 0.79 nm² by 24.1 Å. Its k-mesh is 3×3 for structures and 4×4 shifted for energies, which are extrapolated from a Gaussian smearing of 0.2 eV, and have a dipole correction. The slab's runs have no spin, and each state was tested for a magnet from one start in rev-vdW-DF2. Against rev-vdW-DF2's, lengths are +0.6% in RPBE, +0.3% in BEEF-vdW, -0.5% in r²SCAN+rVV10. The guest is counted from HF less ½ H2, in the gas, and the atom that it replaces from solid Si, which needn't be in equilibrium with this compound.", "search": "One Si atom was replaced in each of 4 of its planes. At each site, PET-MAD relaxed 32 starts up to 1.5 Å off the site, and DFT the lowest one or two that stayed within 2.4 Å of it and left the other atoms on theirs. Any structure in which whole planes of the film had slid was set aside, even if lower, since these values are for the unfaulted film. The guest may be lower between the atoms, on top of the face, or where a neighbour has filled the site, none of which is sought here, and nor is any barrier.", "known_errors": ["Our check against measurements, mostly quoted ones, had only lone atoms in pure metals, with no halogen and only two on a lattice site. It added the interstitials' zero-point energies. For the deepest H's energy against the enthalpy of solution in the bulk, in 14 cases (H), rev-vdW-DF2 was off by a mean 0.11 eV (24% of their mean size), and by 21% in the changes between them, which met our mark. The first figure is 42% in RPBE, 52% in BEEF-vdW and 23% in r²SCAN+rVV10. For the face's state against the deepest, beside the enthalpy of segregation, in 15 cases (C, S, Si and H), rev-vdW-DF2 was off by a mean 0.29 eV (23% of their mean size), and by 56% in the changes between them, which missed our mark. The first figure is 25% in RPBE, 25% in BEEF-vdW and 30% in r²SCAN+rVV10. Those on a lattice site were off by 0.70 eV (50%) and 0.75 eV (79%), against measurements that we had marked beforehand as weak.", "In random samples, the differences between a case's states and tops moved by a mean 0.01 eV (1% of their mean size) and at most 0.10 eV, in 174 cases, with two more k-points each way in rev-vdW-DF2. Lone atoms' formation energies then moved by a mean 0.01 eV (1% of their mean size) and at most 0.14 eV, in 171 cases. The Bader charges' grid wasn't tested.", "Our DFT code, a second code with its own datasets, differed on the energies between states and tops by a mean 0.02 eV (1% of their mean size) and at most 0.14 eV, in 122 cases, and in r²SCAN+rVV10 by a mean 0.02 eV (1% of their mean size) and at most 0.15 eV, in 122 cases. It didn't repeat the formation energies.", "On lattice sites, a larger slab moved those differences in rev-vdW-DF2 by a mean 0.11 eV (13% of their mean size) and at most 0.53 eV, in 18 cases, and the formation energies by a mean 0.09 eV (5% of their mean size) and at most 0.59 eV, in 20 cases.", "Between the atoms, a larger slab moved those differences in rev-vdW-DF2 by a mean 0.08 eV (4% of their mean size) and at most 0.37 eV, in 9 cases, and the formation energies by a mean 0.05 eV (4% of their mean size) and at most 0.20 eV, in 9 cases.", "With three times the starts, on the same potential, 1 of 119 states and 1 of 15 tops were new or over 0.05 eV lower."], "sites": [{"site_under_the_outermost_atoms_Å": 0.0, "the_guest_lies": "beside or over the vacancy, rather than in it", "formation_energy_eV": {"rev-vdW-DF2": 2.45, "RPBE": 2.67, "BEEF-vdW": 2.31, "r²SCAN+rVV10": 2.53, "range": "0.36 eV, 14% of their mean size", "signs": "agree"}, "energy_over_that_at_4.5_Å_eV": {"rev-vdW-DF2": -1.92, "RPBE": -1.99, "BEEF-vdW": -1.93, "r²SCAN+rVV10": -1.9, "range": "0.09 eV, 5% of their mean size", "signs": "agree"}, "in_rev-vdW-DF2": {"move_off_the_site_Å": 0.84, "height_over_the_clean_face's_outermost_atoms_Å": 0.48, "nearest_neighbours_Å": {"Ir": [2.16, 2.21]}, "bader_charge_e": -0.62, "largest_move_of_a_film_atom_Å": 0.28, "it_and_its_neighbours_Å": "F 0.00 0.00 0.48; Ir 1.83 -0.05 -0.65; Ir -0.68 1.77 -0.66"}}, {"site_under_the_outermost_atoms_Å": 1.5, "the_guest_lies": "in the site", "formation_energy_eV": {"rev-vdW-DF2": 4.2, "RPBE": 4.49, "BEEF-vdW": 4.05, "r²SCAN+rVV10": 4.31, "range": "0.44 eV, 10% of their mean size", "signs": "agree"}, "energy_over_that_at_4.5_Å_eV": {"rev-vdW-DF2": -0.18, "RPBE": -0.17, "BEEF-vdW": -0.19, "r²SCAN+rVV10": -0.12, "range": "0.07 eV, 42% of their mean size", "signs": "agree"}, "in_rev-vdW-DF2": {"move_off_the_site_Å": 0.49, "height_over_the_clean_face's_outermost_atoms_Å": -1.2, "nearest_neighbours_Å": {"Ir": [2.15, 2.27, 2.54], "Si": [2.63]}, "bader_charge_e": -0.66, "largest_move_of_a_film_atom_Å": 0.21, "it_and_its_neighbours_Å": "F 0.00 0.00 -1.20; Ir -0.25 2.06 -0.62; Ir 2.16 -0.03 -0.50; Ir -2.46 0.15 -0.60; Si -1.38 -1.93 -0.08"}}, {"site_under_the_outermost_atoms_Å": 2.7, "the_guest_lies": "in the site", "formation_energy_eV": {"rev-vdW-DF2": 4.9, "RPBE": 5.15, "BEEF-vdW": 4.75, "r²SCAN+rVV10": 5.02, "range": "0.40 eV, 8% of their mean size", "signs": "agree"}, "energy_over_that_at_4.5_Å_eV": {"rev-vdW-DF2": 0.52, "RPBE": 0.48, "BEEF-vdW": 0.52, "r²SCAN+rVV10": 0.59, "range": "0.11 eV, 21% of their mean size", "signs": "agree"}, "in_rev-vdW-DF2": {"move_off_the_site_Å": 0.48, "height_over_the_clean_face's_outermost_atoms_Å": -3.07, "nearest_neighbours_Å": {"Ir": [2.18, 2.34, 2.54], "Si": [2.66]}, "bader_charge_e": -0.65, "largest_move_of_a_film_atom_Å": 0.25, "it_and_its_neighbours_Å": "F 0.00 0.00 -3.07; Ir 0.08 -2.13 -3.50; Ir 2.22 -0.22 -3.77; Ir -2.44 -0.12 -3.77; Si 1.19 1.91 -4.48"}}, {"site_under_the_outermost_atoms_Å": 4.5, "the_guest_lies": "in the site", "formation_energy_eV": {"rev-vdW-DF2": 4.37, "RPBE": 4.66, "BEEF-vdW": 4.24, "r²SCAN+rVV10": 4.43, "range": "0.42 eV, 9% of their mean size", "signs": "agree"}, "in_rev-vdW-DF2": {"move_off_the_site_Å": 0.49, "height_over_the_clean_face's_outermost_atoms_Å": -4.39, "nearest_neighbours_Å": {"Ir": [2.18, 2.49, 2.51, 2.56]}, "bader_charge_e": -0.67, "largest_move_of_a_film_atom_Å": 0.24, "it_and_its_neighbours_Å": "F 0.00 0.00 -4.39; Ir -0.31 2.01 -3.61; Ir 1.00 0.85 -6.51; Ir 2.30 -0.12 -3.39; Ir -2.40 0.06 -3.50"}}], "doubts": ["Some of these results are doubtful; see the notes after them."], "notes_on_the_results": {"doubts": ["The state at 0.0 Å isn't the lowest that was found. A structure with one of the film's atoms moved by over 1.5 Å lies 0.85 eV lower, in rev-vdW-DF2 on the structures' mesh, and such structures weren't sought for themselves.", "The state at 1.5 Å isn't the lowest that was found. A structure with one of the film's atoms moved by over 1.5 Å lies 2.60 eV lower, in rev-vdW-DF2 on the structures' mesh, and such structures weren't sought for themselves."]}, "run_times": ["rev-vdW-DF2 single points on a crystal at several volumes in VASP, 2 runs (2 to 8 atoms): 395 to 931 s each on 16 vCPUs (AMD EPYC).", "RPBE single points on a crystal at several volumes in VASP, 2 runs (2 to 8 atoms): 23 to 225 s each on 16 vCPUs (AMD EPYC).", "BEEF-vdW single points on a crystal at several volumes in VASP, 2 runs (2 to 8 atoms): 395 to 875 s each on 16 vCPUs (AMD EPYC).", "r²SCAN+rVV10 single points on a crystal at several volumes in VASP, 2 runs (2 to 8 atoms): 367 to 589 s each on 16 vCPUs (AMD EPYC).", "a search with the learned potential PET-MAD, 5 runs (64 atoms): 50 to 113 s each on 16 vCPUs (AMD EPYC).", "rev-vdW-DF2 relaxation of a slab in VASP, with the learned potential PET-MAD choosing the steps, 10 runs (64 atoms): 1,191 to 2,357 s each on 16 vCPUs (AMD EPYC).", "rev-vdW-DF2 single point on a slab in VASP, with Bader's charges by critic2, 5 runs (64 atoms): 501 to 1,010 s each on 16 vCPUs (AMD EPYC, Intel Xeon).", "RPBE, BEEF-vdW and r²SCAN+rVV10 single points on a slab in VASP, 5 runs (64 atoms): 1,729 to 2,648 s each on 16 vCPUs (AMD EPYC, Intel Xeon).", "rev-vdW-DF2 test for spin in VASP, 5 runs (64 atoms): 1,170 to 12,158 s each on 16 vCPUs (AMD EPYC, Intel Xeon).", "rev-vdW-DF2 relaxation of a molecule, and its single points in four functionals, in VASP, 2 runs (2 atoms): 132 to 278 s each on 16 vCPUs (AMD EPYC, Intel Xeon)."]}